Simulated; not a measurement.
{"formula": "Ca2CoAl4Ge2", "space_group": "I4/mmm", "property": "electron–phonon coupling and superconductivity", "method": {"name": "Harmonic phonons and their coupling to the electrons by linear response in r²SCAN, without spin–orbit coupling, and then the isotropic Eliashberg equations, with an assumed μ* of 0.13, the conventional value (arXiv:cond-mat/9604124), which we take at the phonons' root mean square energy", "program": "dft", "known_error": "In our tests on 39 superconductors it gave 0.3 to 5.5 times the measured transition temperature, and typically 1.3 times, on 20 its λ was typically 1.5 times the value inferred from experiment, and a few metals that hardly superconduct, or don't, got transitions of up to 12 K."}, "notes": ["The mesh of phonons stands for a supercell 12 Å wide. The electrons' smearing of 0.4 eV, with which the phonons were calculated, can hide a weak charge-density wave. For the sums over the Fermi surface, the phonons and their coupling were interpolated onto a much denser mesh.", "A transition temperature of zero means that none was found down to 0.1 K."], "caution": "Some of these results are doubtful; see the notes after them.", "values": {"electron_phonon_coupling_lambda": 0.26, "lambda_by_the_element_that_moves": {"Ca": 0.05, "Co": 0.03, "Al": 0.13, "Ge": 0.06}, "three_lowest_branches_share_of_lambda_percent": 13, "most_strongly_coupled_share_of_the_zone_that_gives_half_of_lambda_percent": 31, "superconducting_temperature_K": 0.0, "superconducting_temperature_at_other_mu_star_K": {"0.10": 0, "0.16": 0}, "superconducting_temperature_anisotropic_K": 0.0, "sommerfeld_coefficient_with_phonon_enhancement_mJ_per_K2_per_mol_of_formula_units": 6.3, "states_of_both_spins_at_fermi_level_per_eV_per_atom": 0.24, "plasma_energy_eV": 3.0, "root_mean_square_fermi_speed_1e6_m_per_s": 0.52, "coupling_weighted_logarithmic_mean_phonon_energy_meV": 24, "coupling_weighted_root_mean_square_phonon_energy_meV": 29, "lambda_times_mean_square_phonon_energy_meV2": 220, "phonon_energy_below_which_half_of_lambda_lies_meV": 26, "highest_phonon_energy_meV": 48}, "structure": {"cell": {"a": 4.11, "c": 20.049}, "sites": [["Ca", "4e", 0, 0, 0.1867], ["Co", "2a", 0, 0, 0], ["Al", "8g", 0, 0.5, 0.065], ["Ge", "4e", 0, 0, 0.3463]], "relaxed_in": "r²SCAN", "starting_structure": "a calculated one, made by putting other elements into a structure from the Materials Project or the Crystallography Open Database and relaxing it with the learned potential PET-OMat"}, "ground_state": {"method": "r²SCAN", "program": "dft", "energy_above_hull_meV_per_atom": 0, "magnetic_order": "none"}, "notes_on_the_results": {"notes": ["With an eighth of the points on the mesh for the Fermi surface, λ comes out within 1%. The full mesh's density of states is within 3% of the converged one. The phonons' own mesh wasn't refined. The phonons were calculated directly at none of the wavevectors that would double the primitive cell, so an instability there could be missed."]}, "run_times": {"this_property": ["r²SCAN single point, 2 runs (9 atoms): 6 s (64 k-points) and 13 s (576 k-points) on 4 vCPUs (Intel Xeon).", "r²SCAN relaxation (9 atoms, 243 k-points, 2 steps): 10 s on 4 vCPUs (Intel Xeon).", "r²SCAN DFPT electron–phonon coupling with its ground state, Boltzmann resistivity and Eliashberg equations (9 atoms, 243 k-points, 9-point q-mesh, 4,608-point fine k- and q-mesh): 16 min on 60 vCPUs (Intel Xeon).", "Together these used 16 vCPU-hours."]}}